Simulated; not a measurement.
{"material": "amorphous SiO₂/largely crystalline HfO₂ with an oxide layer of Bi, at 3.6×10¹⁴ cations/cm²", "family": "thinner and thicker dipole layers between amorphous silica and largely crystalline hafnia", "design": {"dopant": "Bi", "codopant": null, "share": 50, "cations": 4}, "added_cations_1e14_per_cm2": {"Bi": 3.63}, "method": "Learned potentials made this structure. NEP89 quenched the two films, and PET-MAD relaxed them, and then, with every mass set to 25 u, melted the middle of the stack at 5000 K, held it at 3200 K for 4.5 ps, cooled it to 1400 K in 9 ps and then to 100 K, and relaxed it. r²SCAN at 500 eV (PAW, Γ point, dipole correction) then relaxed it for up to 12 steps, towards 0.12 eV/Å. Atoms tagged 0 stayed where the potentials put them, and those tagged 2 moved as one body. The undoped stacks' and crystalline oxides' values were calculated beforehand in the DFT code, with the same PAW files. A threshold shift is the vacuum step of a blank, which is the same stack with a layer of HfO₂, less this stack's. The blank's layer has as many cations as this one. What HSE06 adds to the blank is taken from a blank with eight. No cell was tested for whether bonds still join the silica to the hafnia.", "check_against_measurements": "At this dose the method failed its check. With La, Al and Y, mean shifts from the blank were 0.165 V off, where predicting no shift gives 0.166, though the three came out in the measured order. From the stack with no layer, which wasn't the check's zero, they were 0.05 V off. The measured values were interpolated or scaled from other doses, and the other elements and quantities are unchecked at this one. No measured shift was compared for Bi.", "limits": "There is no silicon channel, gate metal or fixed charge, and the layer was put at the interface by hand. The potentials have no explicit long-range electrostatics. PET-MAD's energies favour large dipoles more than r²SCAN's do, so it probably exaggerates differences between layers. The slab's free faces can set its gap. The melt's height is fixed by an assumed volume for each oxide, which the added thickness mostly repeats.", "note": "This is one small glass. Its step scatters from glass to glass by 0.6 to 1.2 V, depending on the layer, so only the mean of many is a prediction. A state's shares are as the DFT code divides it among the atoms, and another division would give other shares.", "zero_of_the_shifts": "The blank only adds HfO₂ to HfO₂, which should shift nothing, yet its vacuum step lies 0.21 ± 0.05 V from that of the stack with no layer, for an unknown cause. So the zero of these shifts is unsure by about that much, and those from the blank were mostly more negative than the measured ones.", "threshold_shift_of_all_cells_V": {"mean": -0.483, "standard_error": 0.069, "cells": 128, "mean_from_the_stack_with_no_layer": -0.269}, "r2SCAN": {"vacuum_step_hafnia_less_silica_eV": -0.994, "slab_gap_eV": 3.803, "highest_filled_state_shares": {"O": 0.94, "Si": 0.0, "Hf": 0.04, "Bi": 0.02}, "lowest_empty_state_shares": {"O": 0.44, "Si": 0.02, "Hf": 0.05, "Bi": 0.49}, "threshold_shift_V": -0.925, "largest_force_left_eV_per_angstrom": 1.497, "dopants": {"Bi": {"effective_coordination_number": 3.63, "oxygen_bond_angstrom": 2.219, "share_of_its_oxygens_on_Si": 0.47, "share_of_its_oxygens_on_Hf": 0.67}}, "Si_O_Si_bridges": 41, "oxygens_on_one_Si": 14, "O_O_bonds": 0}, "structure_from_the_learned_potentials": {"cell_angstrom": [10.5, 10.5, 28.0], "elements": "O O O O O O O O Si O Si O O O Si O Si O O Si O Si O O Si Si Si O O O Si O O O Si O Si O O O Si O O O O O O O O Si Si Si Si O Si O O O O Si O O Si O Si O Si O O O Si Si Hf O O Hf Hf O O O O Hf O O O O O Hf O Hf O O O O Hf O O Hf O Hf O Hf O O O O O O Hf O O O O Hf Hf Hf O Hf O O Hf O O O Hf O Hf O O O Hf Hf O O Hf O Hf O O O Hf O Hf O Bi O O O Bi O O O Bi Bi", "tags": "0010101011011011001010000001111001010101011010001010001011110011101010112121222212122121111211212112121222112222121121221121221221221121111212111111111111", "positions_angstrom": [[5.346, 7.885, 5.444], [6.791, 5.822, 5.845], [4.964, 8.176, 12.425], [0.037, 2.566, 6.66], [5.868, 5.622, 11.922], [3.437, 4.273, 8.079], [8.393, 1.402, 12.48], [1.665, 0.792, 5.692], [2.703, 7.641, 10.481], [5.951, 0.788, 9.746], [1.586, 2.216, 6.454], [7.263, 4.775, 9.877], [7.067, 9.684, 12.43], [2.336, 8.826, 7.191], [7.11, 10.276, 9.271], [1.662, 3.552, 9.764], [7.77, 0.373, 6.293], [4.191, 5.452, 5.821], [0.913, 4.966, 14.887], [1.474, 7.513, 7.667], [4.778, 0.492, 11.978], [8.383, 5.905, 6.114], [7.542, 0.557, 7.889], [5.347, 9.317, 7.641], [9.937, 8.491, 5.904], [5.214, 8.133, 8.755], [2.143, 9.734, 5.83], [7.8, 10.346, 15.187], [3.472, 6.382, 11.194], [3.964, 8.376, 9.715], [8.445, 10.372, 11.894], [5.153, 6.782, 7.84], [8.458, 3.424, 7.98], [7.808, 4.257, 15.547], [2.932, 2.97, 8.894], [1.904, 8.495, 11.579], [5.375, 6.476, 6.243], [3.351, 3.937, 15.389], [8.534, 5.994, 7.74], [0.884, 5.163, 11.818], [9.028, 3.075, 6.482], [5.141, 9.945, 14.335], [9.902, 4.964, 9.648], [8.937, 9.77, 5.994], [10.212, 2.923, 11.368], [9.098, 7.178, 5.368], [3.725, 9.862, 5.389], [1.899, 6.135, 6.887], [8.374, 10.414, 10.27], [8.52, 4.809, 8.85], [4.6, 6.566, 12.363], [2.922, 4.879, 6.648], [5.168, 9.394, 6.012], [10.449, 7.977, 7.359], [5.487, 9.694, 12.755], [0.84, 8.941, 5.125], [6.622, 8.673, 9.472], [9.783, 9.626, 12.326], [9.877, 3.157, 13.93], [9.254, 9.712, 15.501], [6.382, 10.398, 5.579], [2.355, 1.893, 7.841], [0.452, 4.208, 10.598], [3.835, 2.214, 9.987], [3.086, 2.368, 15.662], [8.192, 1.866, 5.785], [5.101, 1.606, 10.809], [2.261, 3.598, 5.857], [1.71, 7.219, 9.243], [8.988, 4.465, 5.63], [9.05, 2.857, 12.536], [6.691, 4.354, 11.351], [3.973, 2.41, 22.449], [6.866, 1.955, 17.011], [2.684, 4.164, 22.819], [5.364, 7.699, 17.58], [1.308, 4.162, 21.35], [0.186, 9.413, 21.053], [7.965, 5.906, 20.859], [7.96, 9.407, 20.858], [4.044, 0.715, 18.807], [3.97, 9.41, 22.45], [1.492, 9.487, 17.219], [5.439, 5.911, 21.052], [5.124, 7.66, 22.87], [7.299, 4.119, 18.96], [2.712, 9.411, 20.867], [2.751, 5.955, 15.326], [1.647, 6.215, 17.128], [9.661, 4.237, 15.927], [2.238, 1.683, 14.494], [7.93, 7.659, 22.811], [6.903, 0.61, 19.301], [3.999, 7.706, 18.999], [1.307, 7.663, 21.351], [9.338, 0.603, 18.67], [2.679, 0.661, 22.821], [2.956, 9.569, 18.735], [1.467, 7.672, 19.216], [3.976, 5.91, 22.447], [4.485, 1.648, 15.976], [6.559, 4.162, 21.344], [2.123, 2.196, 17.044], [10.37, 7.663, 22.875], [5.126, 4.161, 22.872], [2.682, 7.664, 22.823], [9.722, 2.782, 17.33], [1.718, 4.161, 19.252], [9.218, 9.41, 22.442], [2.715, 5.914, 20.866], [0.188, 2.413, 21.053], [5.434, 9.413, 21.054], [4.123, 6.26, 16.798], [9.22, 2.412, 22.443], [3.1, 2.486, 18.868], [6.026, 0.264, 16.047], [5.122, 0.662, 22.874], [0.387, 1.008, 17.444], [7.928, 0.663, 22.807], [10.368, 0.662, 22.871], [0.233, 7.626, 17.624], [9.866, 8.417, 14.766], [7.931, 4.164, 22.82], [6.755, 7.669, 19.226], [6.551, 0.662, 21.342], [7.962, 2.42, 20.859], [8.073, 9.415, 18.763], [0.191, 5.914, 21.058], [10.373, 4.16, 22.873], [1.519, 0.716, 19.199], [1.305, 0.662, 21.349], [9.22, 5.91, 22.445], [6.689, 6.168, 17.223], [9.294, 7.673, 19.062], [6.554, 7.662, 21.341], [4.147, 9.273, 16.791], [2.884, 5.801, 18.692], [6.609, 9.334, 17.331], [9.257, 9.067, 17.053], [2.714, 2.408, 20.867], [8.044, 6.053, 18.696], [5.436, 2.413, 21.054], [7.99, 2.178, 18.64], [9.53, 5.819, 17.27], [5.943, 4.128, 16.602], [10.339, 0.429, 15.632], [5.838, 2.961, 11.347], [4.187, 4.129, 18.512], [0.239, 7.812, 12.834], [2.022, 7.736, 14.602], [7.975, 4.044, 12.306], [4.036, 6.038, 13.769], [2.705, 9.672, 15.164], [1.468, 3.582, 13.329]]}, "structure_after_r2SCAN": {"cell_angstrom": [10.5, 10.5, 28.0], "elements": "O O O O O O O O Si O Si O O O Si O Si O O Si O Si O O Si Si Si O O O Si O O O Si O Si O O O Si O O O O O O O O Si Si Si Si O Si O O O O Si O O Si O Si O Si O O O Si Si Hf O O Hf Hf O O O O Hf O O O O O Hf O Hf O O O O Hf O O Hf O Hf O Hf O O O O O O Hf O O O O Hf Hf Hf O Hf O O Hf O O O Hf O Hf O O O Hf Hf O O Hf O Hf O O O Hf O Hf O Bi O O O Bi O O O Bi Bi", "tags": "0010101011011011001010000001111001010101011010001010001011110011101010112121222212122121111211212112121222112222121121221121221221221121111212111111111111", "positions_angstrom": [[5.346, 7.885, 5.444], [6.791, 5.822, 5.845], [5.091, 8.188, 12.282], [0.037, 2.566, 6.66], [5.958, 5.588, 11.991], [3.437, 4.273, 8.079], [8.29, 1.466, 12.428], [1.665, 0.792, 5.692], [2.756, 7.553, 10.466], [5.888, 0.759, 9.688], [1.586, 2.216, 6.454], [7.296, 4.789, 9.907], [7.294, 9.561, 12.285], [2.336, 8.826, 7.191], [7.081, 10.277, 9.238], [1.649, 3.544, 9.718], [7.77, 0.373, 6.293], [4.191, 5.452, 5.821], [1.483, 4.423, 14.807], [1.474, 7.513, 7.667], [4.984, 0.487, 12.025], [8.383, 5.905, 6.114], [7.542, 0.557, 7.889], [5.347, 9.317, 7.641], [9.937, 8.491, 5.904], [5.214, 8.133, 8.755], [2.143, 9.734, 5.83], [8.4, 10.072, 15.166], [3.609, 6.321, 11.12], [3.949, 8.38, 9.699], [8.53, 10.493, 11.772], [5.153, 6.782, 7.84], [8.458, 3.424, 7.98], [8.385, 3.84, 15.471], [2.932, 2.97, 8.894], [1.941, 8.29, 11.651], [5.375, 6.476, 6.243], [4.035, 3.617, 15.209], [8.534, 5.994, 7.74], [0.926, 4.987, 11.859], [9.028, 3.075, 6.482], [5.648, 9.744, 14.308], [9.916, 5.008, 9.638], [8.937, 9.77, 5.994], [10.118, 2.846, 11.15], [9.098, 7.178, 5.368], [3.725, 9.862, 5.389], [1.899, 6.135, 6.887], [8.375, 10.502, 10.166], [8.52, 4.809, 8.85], [4.709, 6.592, 12.309], [2.922, 4.879, 6.648], [5.168, 9.394, 6.012], [10.449, 7.977, 7.359], [5.733, 9.645, 12.704], [0.84, 8.941, 5.125], [6.63, 8.665, 9.461], [10.029, 9.989, 12.084], [10.197, 2.907, 13.736], [9.841, 9.344, 15.338], [6.382, 10.398, 5.579], [2.355, 1.893, 7.841], [0.437, 4.169, 10.568], [3.845, 2.244, 10.031], [3.664, 2.068, 15.511], [8.192, 1.866, 5.785], [5.146, 1.607, 10.811], [2.261, 3.598, 5.857], [1.71, 7.203, 9.25], [8.988, 4.465, 5.63], [9.143, 2.834, 12.464], [6.783, 4.336, 11.391], [4.815, 1.983, 22.36], [7.419, 1.611, 16.994], [3.526, 3.736, 22.73], [6.062, 7.276, 17.49], [2.149, 3.735, 21.26], [1.027, 8.985, 20.964], [8.807, 5.478, 20.77], [8.801, 8.98, 20.769], [4.826, 0.276, 18.645], [4.812, 8.983, 22.361], [2.165, 9.252, 17.225], [6.28, 5.484, 20.962], [5.966, 7.233, 22.781], [8.076, 3.696, 18.959], [3.553, 8.983, 20.778], [3.202, 5.503, 15.4], [2.22, 5.417, 17.248], [10.222, 3.809, 15.849], [2.704, 1.476, 14.387], [8.771, 7.232, 22.722], [7.685, 0.157, 19.208], [4.809, 7.309, 18.965], [2.148, 7.236, 21.262], [10.059, 0.126, 18.495], [3.52, 0.233, 22.732], [3.706, 9.145, 18.659], [2.295, 7.271, 19.043], [4.817, 5.483, 22.358], [5.047, 1.327, 15.862], [7.4, 3.735, 21.255], [2.785, 1.902, 16.946], [11.212, 7.236, 22.785], [5.968, 3.734, 22.783], [3.523, 7.236, 22.733], [10.337, 2.367, 17.247], [2.542, 3.685, 19.217], [10.06, 8.983, 22.353], [3.557, 5.487, 20.777], [1.03, 1.985, 20.964], [6.276, 8.985, 20.965], [4.699, 5.878, 16.747], [10.062, 1.984, 22.354], [3.864, 2.035, 18.759], [6.577, -0.089, 16.024], [5.963, 0.234, 22.785], [1.111, 0.651, 17.37], [8.77, 0.236, 22.718], [11.21, 0.234, 22.782], [1.025, 7.104, 17.444], [10.279, 8.224, 14.241], [8.773, 3.736, 22.731], [7.531, 7.258, 19.114], [7.393, 0.235, 21.253], [8.804, 1.992, 20.77], [8.822, 8.948, 18.603], [1.032, 5.486, 20.969], [11.214, 3.733, 22.784], [2.3, 0.38, 19.121], [2.147, 0.235, 21.26], [10.062, 5.482, 22.356], [7.294, 5.673, 17.208], [10.066, 7.251, 18.91], [7.396, 7.235, 21.252], [4.732, 8.833, 16.696], [3.651, 5.348, 18.641], [7.246, 8.936, 17.239], [9.906, 8.475, 16.768], [3.555, 1.981, 20.778], [8.762, 5.63, 18.601], [6.277, 1.985, 20.964], [8.686, 1.762, 18.553], [10.149, 5.41, 17.096], [6.488, 3.697, 16.491], [11.023, -0.034, 15.571], [5.929, 2.949, 11.322], [4.973, 3.685, 18.387], [-0.15, 7.885, 12.159], [2.119, 7.265, 15.525], [8.079, 4.066, 12.352], [4.101, 6.211, 13.741], [3.102, 9.132, 15.226], [1.776, 3.201, 13.099]]}, "run_times": ["melt and quench of 2 cells with the learned potential PET-MAD, 64 runs (154 atoms): 1,754 to 5,091 s each on 4 vCPUs (AMD EPYC, Intel Xeon).", "r²SCAN relaxation, 128 runs (154 atoms): 95 to 1,143 s each on 16 vCPUs (AMD EPYC, Intel Xeon).", "HSE06 single point, 4 runs (154 atoms): 344 to 1,081 s each on 16 vCPUs (AMD EPYC, Intel Xeon)."]}